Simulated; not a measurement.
{"formula": "Sm2Te3", "space_group": "Pnma", "property": "refractive index and optical absorption", "method": {"name": "r²SCAN+rVV10 by independent particles, moved to HSE06's gap, without excitons, local fields, phonons or spin–orbit coupling", "program": "our DFT code"}, "notes": ["The remaining notes are on the crystal's structure and ground state.", "Sm is calculated as trivalent, with its 4f electrons held in the core, so their moment and levels are left out. Its PAW file is pslibrary's, regenerated with an added f projector that was set by agreement with VASP.", "Sm's empty 4f level may really lie below the conduction band, and narrow the gap.", "Without spin–orbit coupling, a narrow gap in r²SCAN+rVV10 of a compound of Sb, Te, Hg or Tl can be too wide as well as too narrow."], "caution": "Some of these results are doubtful; see the notes after them.", "structure": {"cell": {"a": 12.142, "b": 4.348, "c": 11.895}, "sites": [["Sm", "4c", 0.0172, 0.25, 0.1877], ["Sm", "4c", 0.1961, 0.25, 0.4979], ["Te", "4c", 0.1186, 0.25, 0.9431], ["Te", "4c", 0.2756, 0.25, 0.1969], ["Te", "4c", 0.4571, 0.25, 0.8763]], "relaxed_in": "r²SCAN+rVV10", "starting_structure": "a calculated one from the Materials Project"}, "values": {"refractive_index_at_589_nm": null, "onset_of_direct_absorption_at_1_per_μm_eV": null}, "ground_state": {"method": "r²SCAN+rVV10", "program": "our DFT code", "energy_above_hull_meV_per_atom": 0, "magnetic_order_without_4f_moments": "none"}, "notes_on_the_results": {"notes": ["The unshifted direct gap is under 0.15 eV. The dipoles grow as one over that gap, and a shift doesn't shrink them, so the absorption near the edge can be far too high. So none of the figures in these notes is given as a value.", "Optical spectrum by independent particles, in our DFT code with r²SCAN+rVV10, without excitons, local fields, phonons or spin–orbit coupling. Every transition is moved up by 0.24 eV, which makes the least direct gap 0.38 eV, as in HSE06. That is also its band gap.", "The transition across r²SCAN+rVV10's least direct gap, at Γ, is forbidden or nearly so: its Kane energy 2|p|²/m is under 0.01 eV. The first one at that point whose mean Kane energy is 1 eV or more lies 1.39 eV higher.", "Averaged over polarisations, absorption reaches 1 per μm (10⁴ cm⁻¹) at 1.09 eV, which is 0.71 eV above the band gap of 0.38 eV, and 10 per μm at 1.63 eV. At 589 nm (2.10 eV) it is 14 per μm. Direct absorption that is under 1 per μm, but can still matter in a thick piece, begins at the least direct gap of 0.38 eV.", "Some polarisation reaches 1 per μm at 1.00 eV, and at 1.15 eV all of them do, a spread of 0.15 eV. By axis, it is first reached at 1.12 eV along a, 1.00 eV along b and 1.15 eV along c.", "Up to 7 eV, the mean ε₂ has a peak of 14 at 4.3 eV.", "With the ions held, the mean permittivity is 11.18 in the static limit, for a long-wave index of 3.34 and a birefringence of 0.069. At 589 nm the mean refractive index is 3.45 (3.37 along a, 3.44 along b and 3.55 along c), with a birefringence of 0.186. That photon's energy lies above the direct gap, so the index there is the real part of a complex one, and can change fast with the wavelength. The mean index rises by 0.2204 from 656 to 486 nm, for an Abbe number of 11.1, which doesn't count, since the crystal absorbs at or near those wavelengths.", "Sunlight (AM1.5G) offers 67.2 mA/cm² above the band gap of 0.38 eV, of which a film 500 nm thick on a mirror, with no reflection at its front, absorbs 48.4. With only the radiative loss of a perfect absorber with that gap, the film's efficiency would be 5.9%.", "The shift exceeds the gap that it corrects, so the strength of the absorption near the edge is uncertain. If p, d or f levels of Te form a band edge, spin–orbit coupling mixes them, which can brighten a weak or forbidden transition, though not one that parity forbids, and can shrink the spread between polarisations. The 4f electrons of Sm are held in the core, so every transition from or to them is missing.", "The remaining notes are on the crystal's structure and ground state.", "Learned potentials relaxed some other structures of this formula and put them higher, and DFT didn't calculate them, so one may still be lower.", "A further run in VASP shows that spin–orbit coupling may open, close or invert a gap in the ground state."], "on_the_method": {"known_error": "Our tests don't cover a spectrum that fails its checks."}}, "run_times": {"this_property": ["Our DFT code, HSE06 single point with band energies, 3 runs (20 atoms, 24 k-points): from 3.9 min (bands at 5 k-points) to 6.3 min (bands at 2 k-points) on 32 vCPUs (AMD EPYC), summing to 15 min.", "Our DFT code, r²SCAN+rVV10 single point with independent-particle optics, 2 runs (20 atoms, 72 k-points): 31 s (1 k-point for the optics, 67 empty bands) and 10 min (149 empty bands) on 16 vCPUs (AMD EPYC).", "Together these used 11 vCPU-hours."]}}